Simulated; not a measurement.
{"formula": "MoRu2Zn", "space_group": "P4/mmm", "property": "Mössbauer parameters", "of": {"nucleus": "99Ru"}, "method": {"name": "r²SCAN", "program": "dft", "known_error": "In our tests its isomer shifts missed 11 measured ones by 0.06 mm/s on average, of a range of 1.9."}, "notes": ["The parameters are for atoms at rest. Velocities are for the γ ray of 89.4 keV. The coupling is eQVzz, for the excited level's tabulated quadrupole moment Q of +231 mb (Stone, IAEA, INDC(NDS)-0833, 2021).", "The isomer shift is against Ru metal, from the density at the nucleus by a straight line that is fitted to the measured shifts of 11 sites. Four of those are complex ions, which we calculated in salts of our own choice. We haven't compared this nucleus's calculated couplings with measured ones."], "values": {"sites": {"Ru": {"isomer_shift_mm_per_s": -0.21, "quadrupole_coupling_mm_per_s": -0.28, "Vzz_1e21_V_per_m2": -3.68, "asymmetry": 0, "Vzz_axis": "along c"}}}, "structure": {"cell": {"a": 3.063, "c": 5.982}, "sites": [["Mo", "1a", 0, 0, 0], ["Ru", "2h", 0.5, 0.5, 0.2513], ["Zn", "1b", 0, 0, 0.5]], "relaxed_in": "r²SCAN", "starting_structure": "a calculated one from the Alexandria database"}, "ground_state": {"method": "r²SCAN", "program": "dft", "energy_above_hull_meV_per_atom": 45, "magnetic_order": "none"}, "notes_on_the_results": {"notes": ["By Löwdin's projections, Ru's d orbitals hold 7.47 electrons, and dxy + dx²−y² − (dxz + dyz)/2 − dz² is −0.03, with z along the axis of Vzz. These counts move charge from anions to cations, so they compare only between sites with like neighbours, and to about 0.03 electron. A positive imbalance makes Vzz more positive, but uneven p orbitals, which aren't counted, often outweigh it.", "The remaining notes are on the crystal's structure and ground state.", "The crystal lies 45 meV per atom above another structure of this formula, one built by analogy with a form of WRu₂Zn, in space group Fm-3m."]}, "run_times": {"this_property": ["r²SCAN single point with electric field gradients (4 atoms, 16,848 k-points): 17 s on 16 vCPUs (AMD EPYC).", "r²SCAN single point with electric field gradients (4 atoms, 7,056 k-points): 36 s on 4 vCPUs (Intel Xeon).", "r²SCAN single point (4 atoms, 3,600 k-points): 28 s on 4 vCPUs (Intel Xeon).", "Together these used 8.8 vCPU-minutes."]}}